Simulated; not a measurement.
{"formula": "FrNiP3O9", "space_group": "R32", "property": "relaxed structure and formation energy", "method": {"name": "r²SCAN+U (U = 2.4 eV on Ni)", "program": "dft", "known_error": "On oxides and halides with a U in our tests, it missed measured formation enthalpies by 0.03 eV per atom and volumes by 1% on average."}, "notes": ["DFT took every step of the relaxation. No distortion of lower symmetry was looked for, except any that an order of spins or orbitals brings, so the crystal may be unstable against one.", "The values with spin–orbit coupling rest on a further run, with no atom moved and the spins started along c. All the others leave it out.", "The hull is built from a list of measured and predicted phases of these elements, in the same method. Most of those were relaxed by a learned potential and then loosely by DFT, which in a few left the potential's cell as it was.", "The energies of the metals with a U, and of O₂, F₂ and Cl₂, each have a shift that is fitted to measured formation enthalpies.", "A label such as O1 counts that element's sites, in the structure's order.", "Nearly all the compounds of Fr from which the hull is built are copies of like elements' compounds, so a missing competing phase is likelier than usual.", "Francium has no stable isotope, so this crystal is radioactive.", "Its gap is called direct or indirect in the zone of the magnetic cell, which is twice as large as the crystal's primitive cell and folds its bands.", "In our tests on oxides of divalent Mn or Ni, the gap in r²SCAN with a U was mostly too narrow, by up to 1.8 eV.", "r²SCAN+U can choose the wrong magnetic order, or give one to a crystal that really has none."], "structure": {"cell": {"a": 10.28, "c": 7.486}, "sites": [["Fr", "3a", 0, 0, 0], ["Ni", "3b", 0, 0, 0.5], ["P", "9d", 0.5741, 0, 0], ["O", "9e", 0.6524, 0, 0.5], ["O", "18f", 0.0939, 0.9039, 0.344]], "relaxed_in": "r²SCAN+U (U = 2.4 eV on Ni)", "before_relaxation": {"source": "a guess, made by putting other elements into another crystal's structure, with its cell estimated from like compounds, by learned potentials and a fit to DFT's volumes", "space_group": "R3", "cell": {"a": 10.295, "c": 7.38}, "sites": [["Fr", "3a", 0, 0, 0], ["Ni", "3a", 0, 0, 0.499], ["P", "9b", 0.0962, 0.76, 0.341], ["O", "9b", 0.0027, 0.6856, 0.8543], ["O", "9b", 0.0913, 0.902, 0.3392], ["O", "9b", 0.1898, 0.0899, 0.6576]]}}, "values": {"formation_energy_eV_per_atom": -2.324, "energy_above_hull_meV_per_atom": 0, "band_gap_eV": 5.05, "gap_is_direct": false, "least_direct_gap_eV": 5.06, "density_g_per_cm3": 3.77, "volume_Å3_per_atom": 16.31, "magnetic_order": "antiferromagnetic", "kind_of_order_is_decided_in_this_method": true, "net_moment_μB_per_formula_unit": 0.0, "formation_energy_with_spin_orbit_eV_per_atom": -2.324, "band_gap_with_spin_orbit_eV": 5.02, "dimensions_of_bonding": 3, "is_polar": false, "nearest_neighbours_Å": {"P–O": 1.48, "Ni–O": 2.05, "Fr–O": 3.08}, "neighbours": {"Fr": "12 O (6 at 3.08 and 6 at 3.58 Å)", "Ni": "6 O at 2.05 Å [NiO₆ octahedron]", "P": "4 O (2 at 1.48 and 2 at 1.62 Å)", "O1": "2 P at 1.62 Å (135° apart) and 2 Fr at 3.58 Å", "O2": "1 P at 1.48 Å, 1 Ni at 2.05 Å (P–O–Ni 138°) and 1 Fr at 3.08 Å"}, "shortest_distances_of_other_pairs_Å": {"Fr–Ni": 3.74, "Fr–P": 3.95}, "lowest_mixture_of_other_formulas": [{"formula": "NiP2O6", "space_group": "C2/c", "share_of_atoms": 0.643, "formation_energy_eV_per_atom": -2.218, "structure_is_from": "our own calculations"}, {"formula": "FrPO3", "space_group": "P2_1/c", "share_of_atoms": 0.357, "formation_energy_eV_per_atom": -2.504, "structure_is_by_analogy": true}], "energy_above_that_mixture_meV_per_atom": -4}, "notes_on_the_results": {"notes": ["The crystal's relaxation began in space group R3 with 14 atoms in the primitive cell, and ended within 0.03 Å of the higher symmetry of space group R32.", "Through its 6 O, Ni shares corners with 6 P. Through its 4 O, P shares corners with 2 Ni and 2 P (P–O–P 135°). That count leaves out Fr.", "The formation energy is relative to bcc Fr (a calculated form, as the solid has never been made), Ni's fitted energy, black P (measured enthalpies usually start from red P or else from white P, which lies higher) and O₂'s fitted energy.", "No other structure of this formula was found to lie lower.", "Occupations of the d shells' natural orbitals, out of 1 for each spin, with U = 2.4 eV on Ni: Ni, majority 1.00 × 3, 0.99 × 2 and minority 1.00 × 3, 0.11 × 2."]}, "run_times": {"relaxation_and_ground_state": ["r²SCAN+U single point, 5 runs: from 10 s (14 atoms, 3×3×3 k-mesh, light settings) to 68 s (14 atoms, 54 k-points, spin-polarised) on 4 vCPUs (Intel Xeon), summing to 2.8 min.", "r²SCAN+U single point, 2 runs (28 atoms, 16 k-points, spin-polarised, light settings): 19 to 22 s each on 16 vCPUs (Intel Xeon).", "r²SCAN+U relaxation, 6 runs (spin-polarised): from 48 s (14 atoms, 54 k-points, 5 steps) to 3.1 min (28 atoms, 3×3×3 k-mesh, 15 steps) on 16 vCPUs (Intel Xeon), summing to 11 min.", "r²SCAN+U single point with band energies, 3 runs (28 atoms, spin-polarised): from 58 s (3×3×3 k-mesh, bands at 10 k-points) to 4.7 min (108 k-points, bands at 35 k-points) on 16 vCPUs (Intel Xeon), summing to 7.5 min.", "r²SCAN+U+SOC single point with band energies (28 atoms, 3×3×3 k-mesh, bands at 10 k-points): 5.8 min on 16 vCPUs (Intel Xeon).", "Together these used 6.9 vCPU-hours."]}}